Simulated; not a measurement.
{"formula": "Ca2AgAu4Ga3", "space_group": "P-4m2", "property": "Mössbauer parameters", "of": {"nucleus": "197Au"}, "method": {"name": "r²SCAN", "program": "dft", "known_error": "Those of linear gold(I) were 11 to 38% too small, and those of square-planar gold(III) up to 1.9 mm/s off, most of all where the measured one is near zero."}, "notes": ["Spin–orbit coupling is left out, which can move the gradients at and beside Au. In our tests it moved some heavy elements' by next to nothing, and Bi's in Bi₂Se₃ by over half.", "The line was fitted to shifts from −1.47 to +2.45 mm/s, so one outside that range may be further off."], "caution": "Some of these results are doubtful; see the notes after them.", "values": {"sites": {"Au1": {"isomer_shift_mm_per_s": null, "quadrupole_splitting_mm_per_s": 0.23, "Vzz_1e21_V_per_m2": 2.13, "asymmetry": 0, "Vzz_axis": "along c"}, "Au2": {"isomer_shift_mm_per_s": null, "quadrupole_splitting_mm_per_s": 0.21, "Vzz_1e21_V_per_m2": 2.02, "asymmetry": 0, "Vzz_axis": "along c"}, "Au3": {"isomer_shift_mm_per_s": null, "quadrupole_splitting_mm_per_s": -1.41, "Vzz_1e21_V_per_m2": -12.4, "asymmetry": 0.66, "Vzz_axis": "along c (towards a neighbouring Ga)"}}}, "structure": {"cell": {"a": 4.306, "c": 11.146}, "sites": [["Ca", "2g", 0, 0.5, 0.2545], ["Ag", "1a", 0, 0, 0], ["Au", "1c", 0.5, 0.5, 0.5], ["Au", "1d", 0, 0, 0.5], ["Au", "2g", 0, 0.5, 0.8507], ["Ga", "1b", 0.5, 0.5, 0], ["Ga", "2g", 0, 0.5, 0.6281]], "relaxed_in": "r²SCAN", "starting_structure": "a calculated one from the Alexandria database"}, "ground_state": {"method": "r²SCAN", "program": "dft", "energy_above_hull_meV_per_atom": 39, "magnetic_order": "none"}, "notes_on_the_results": {"notes": ["The parameters are for atoms at rest. Velocities are for the γ ray of 77.3 keV. The splitting has the sign of eQVzz, for the ground level's tabulated quadrupole moment Q of +547 mb (Stone, IAEA, INDC(NDS)-0833, 2021). A site's number counts its element's sites in the structure's order.", "At Au1 the isomer shift comes out as +3.23 mm/s.", "At Au1, a coarser mesh of k-points changes the quadrupole splitting by 0.05 mm/s.", "At Au2 the isomer shift comes out as +3.23 mm/s.", "At Au2, a coarser mesh of k-points changes the quadrupole splitting by 0.04 mm/s.", "At Au3 the isomer shift comes out as +4.76 mm/s.", "By Löwdin's projections in the DFT code, Au1's d orbitals hold 9.61 electrons, and dxy + dx²−y² − (dxz + dyz)/2 − dz² is +0.01, with z along the axis of Vzz; Au2's d orbitals hold 9.61 electrons, and dxy + dx²−y² − (dxz + dyz)/2 − dz² is +0.01, with z along the axis of Vzz; Au3's d orbitals hold 9.65 electrons, and dxy + dx²−y² − (dxz + dyz)/2 − dz² is +0.05, with z along the axis of Vzz. These counts move charge from anions to cations, so they compare only between sites with like neighbours, and to about 0.03 electron. A positive imbalance makes Vzz more positive, but uneven p orbitals, which aren't counted, often outweigh it.", "The isomer shift is against a source in Pt, from the density at the nucleus by a straight line that is fitted to the measured shifts of 12 sites. It misses those by nearly a fifth of their range, so the shift isn't given as a value."]}, "run_times": {"this_property": ["r²SCAN single point with electric field gradients (10 atoms, 1,960 k-points): 4.2 min on 4 vCPUs (Intel Xeon).", "r²SCAN single point with electric field gradients on a coarser k-mesh as a check (10 atoms, 968 k-points): 58 s on 4 vCPUs (Intel Xeon).", "r²SCAN single point (10 atoms, 432 k-points): 47 s on 4 vCPUs (AMD EPYC).", "Together these used 24 vCPU-minutes."]}}